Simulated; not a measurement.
{"formula": "CaLaRhCu", "space_group": "Amm2", "property": "relaxed structure and formation energy", "method": {"name": "r²SCAN", "program": "dft", "known_error": "On alloys and other crystals with few anions or none in our tests, it missed measured formation enthalpies by 0.05 eV per atom and volumes by 1.5% on average. Its competing phases and elements may have used any of our builds. Put on one zero, their energies agreed within 0.13 meV per atom in nine of ten, but about one magnetic run in fifty ended in another state."}, "notes": ["A learned potential took the relaxation's first steps, and DFT finished it. No distortion of lower symmetry was looked for, except any that an order of spins or orbitals brings, so the crystal may be unstable against one.", "The hull is built from a list of measured and predicted phases of these elements, in the same method. Most of those were relaxed by a learned potential and then loosely by DFT, which in a few left the potential's cell as it was.", "In our tests the cohesive energies of 22 transition metals missed by 0.4 eV per atom on average, and a compound carries its elements' errors in proportion.", "The states at the Fermi level are averaged over about 0.1 eV.", "The formation energy is relative to fcc Ca, double hcp La, fcc Rh and fcc Cu."], "structure": {"cell": {"a": 4.602, "b": 4.025, "c": 10.301}, "sites": [["Ca", "2a", 0, 0, 0], ["La", "2b", 0.5, 0, 0.2773], ["Rh", "2b", 0.5, 0, 0.5854], ["Cu", "2a", 0, 0, 0.7052]], "relaxed_in": "r²SCAN", "before_relaxation": {"source": "a calculated one from the Alexandria database", "space_group": "Amm2", "cell": {"a": 4.595, "b": 4.003, "c": 10.509}, "sites": [["Ca", "2a", 0, 0, 0], ["La", "2b", 0.5, 0, 0.2765], ["Rh", "2b", 0.5, 0, 0.5815], ["Cu", "2a", 0, 0, 0.7082]]}}, "values": {"formation_energy_eV_per_atom": -0.386, "energy_above_hull_meV_per_atom": 74, "cohesive_energy_eV_per_atom": 4.22, "band_gap_eV": 0.0, "states_at_fermi_level_per_eV_per_atom": 0.54, "unenhanced_sommerfeld_coefficient_mJ_per_K2_per_mol_of_atoms": 1.27, "density_g_per_cm3": 6.01, "volume_Å3_per_atom": 23.85, "magnetic_order": "none", "dimensions_of_bonding": 3, "is_polar": true, "nearest_neighbours_Å": {"Rh–Cu": 2.61, "La–Rh": 2.82, "Ca–Cu": 2.92}, "neighbours": {"Ca": "3 Cu (2 at 2.92 and 1 at 3.04 Å) and 4 Rh at 3.18 Å", "La": "3 Rh (2 at 2.82 and 1 at 3.17 Å), 4 Cu at 3.15 Å, 6 Ca (2 at 3.67 and 4 at 3.82 Å) and 2 La at 4.02 Å", "Rh": "2 Cu at 2.61 Å, 3 La (2 at 2.82 and 1 at 3.17 Å) and 4 Ca at 3.18 Å", "Cu": "2 Rh at 2.61 Å (124° apart), 3 Ca (2 at 2.92 and 1 at 3.04 Å) and 4 La at 3.15 Å"}, "lowest_mixture_of_other_formulas": [{"formula": "CaCu", "space_group": "P2_1/m", "share_of_atoms": 0.5, "formation_energy_eV_per_atom": -0.108, "structure_is_from": "the Materials Project"}, {"formula": "LaRh", "space_group": "P6_3/mmc", "share_of_atoms": 0.5, "formation_energy_eV_per_atom": -0.812, "structure_is_from": "Alexandria"}], "energy_above_that_mixture_meV_per_atom": 74}, "notes_on_the_results": {"notes": ["Another structure of this formula, one from Alexandria in space group Amm2 too but with its atoms arranged differently, lies 45 meV per atom below the crystal. That structure has a formation energy of −0.432 eV per atom and 23.5 Å³ per atom, and is listed with 4 atoms in its primitive cell. On its own mesh of k-points, that structure's gap is zero in r²SCAN.", "No lower state came from starting with parallel spins."]}, "run_times": {"relaxation_and_ground_state": ["The learned potential PET-MAD, first guess at the structure, which DFT may not use (4 atoms): 11 s on 4 vCPUs (AMD EPYC).", "r²SCAN single point, 4 runs (4 atoms): from 11 s (320 k-points, light settings) to 20 s (320 k-points, spin-polarised, light settings) on 4 vCPUs (Intel Xeon), summing to 63 s.", "r²SCAN relaxation (4 atoms, 420 k-points, 7 steps): 39 s on 4 vCPUs (Intel Xeon).", "r²SCAN relaxation (4 atoms, 2,352 k-points, 6 steps): 48 s on 16 vCPUs (Intel Xeon).", "r²SCAN single point with band energies (4 atoms, 480 k-points, bands at 374 k-points): 30 s on 4 vCPUs (Intel Xeon).", "Together these used 22 vCPU-minutes."]}}